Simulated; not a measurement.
{"formula": "Y4TaN5", "space_group": "I4", "property": "band gap", "method": {"name": "HSE06, without phonons or spin–orbit coupling, but for the values that name the coupling", "program": "dft", "known_error": "In our tests HSE06 closed several narrow gaps, of up to 0.3 eV, and an optical one of 0.75 eV. A zero can also be false where the real crystal has a lower symmetry."}, "notes": ["The calculation keeps the crystal's symmetry, so it could miss a gap that needs orbitals or charges to order, or atoms to pair."], "structure": {"cell": {"a": 7.504, "c": 4.861}, "sites": [["Y", "8c", 0.1013, 0.3013, 0], ["Ta", "2a", 0, 0, 0.4609], ["N", "2a", 0, 0, 0.0496], ["N", "8c", 0.0927, 0.2769, 0.4968]], "relaxed_in": "r²SCAN", "starting_structure": "a calculated one from the Alexandria database"}, "values": {"band_gap_eV": 0.0, "band_gap_with_spin_orbit_eV": 0.0}, "ground_state": {"method": "r²SCAN", "program": "dft", "energy_above_hull_meV_per_atom": 63, "band_gap_eV": 0.0, "band_gap_with_spin_orbit_eV": 0.0, "magnetic_order": "none"}, "notes_on_the_results": {"notes": ["When HSE06 is made self-consistent with spin–orbit coupling, there is still no gap."]}, "run_times": {"this_property": ["HSE06 single point with band energies (10 atoms, 6×6×6 k-mesh, bands at 5 k-points): 1.9 min on 16 vCPUs (AMD EPYC).", "HSE06 single point (10 atoms, 6×6×6 k-mesh): 40 s on 16 vCPUs (AMD EPYC).", "r²SCAN+SOC single point with band energies (10 atoms, 256 k-points, with a search for the band edges over many further k-points): 15 s on 16 vCPUs (AMD EPYC).", "HSE06+SOC single point with band energies (10 atoms, 6×6×6 k-mesh, bands at 4 k-points): 9.5 min on 16 vCPUs (AMD EPYC).", "Together these used 3.3 vCPU-hours."]}}